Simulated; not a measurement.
{"formula": "C6H3OP", "space_group": "Pnma", "property": "effective masses", "method": {"name": "r²SCAN+rVV10 without spin–orbit coupling or phonons, as the bare bands' conductivity masses, averaged over each edge's carriers at 300 K", "program": "The DFT code and BoltzTraP2 26.3.1", "known_error": "We have no test on crystals of molecules, whose masses depend strongly on the functional, and whose real carriers often hop as small polarons."}, "notes": ["A carrier's mass is the harmonic mean over directions.", "The distance to the next band is the least at one k-point, among the states within 0.1 eV of the edge.", "The remaining notes are on the crystal's structure and ground state.", "In a crystal of molecules, the gap in r²SCAN+rVV10 was typically 35 to 45% narrower than by G₀W₀ in our tests."], "structure": {"cell": {"a": 6.759, "b": 9.63, "c": 9.12}, "sites": [["C", "4c", 0.1338, 0.25, 0.4749], ["C", "4c", 0.3086, 0.25, 0.5016], ["C", "8d", 0.11, 0.1078, 0.859], ["C", "8d", 0.1605, 0.0114, 0.783], ["H", "4c", -0.0216, 0.25, 0.4496], ["H", "8d", 0.2082, 0.5748, 0.7169], ["P", "4c", 0.0621, 0.25, 0.9698], ["O", "4c", 0.1815, 0.25, 0.1071]], "relaxed_in": "r²SCAN+rVV10", "starting_structure": "a measured one from the Crystallography Open Database"}, "values": {"electron_mass_mₑ": 1.1, "electron_masses_by_direction_mₑ": {"along a": 1.0, "along c": 1.0, "along b": 1.2}, "electron_density_of_states_mass_mₑ": 1.1, "effective_density_of_conduction_states_at_300_K_per_cm3": 2.7e+19, "conduction_bottom_at": "Γ", "distance_to_the_next_conduction_band_eV": 0.39, "hole_mass_mₑ": 2.9, "hole_masses_by_direction_mₑ": {"along b": 1.6, "along a": 4.8, "along c": 5.1}, "hole_density_of_states_mass_mₑ": 3.1, "effective_density_of_valence_states_at_300_K_per_cm3": 1.4e+20, "valence_top_at": "Γ", "distance_to_the_next_valence_band_eV": 0.0}, "ground_state": {"method": "r²SCAN+rVV10", "program": "dft", "energy_above_hull_meV_per_atom": 800, "magnetic_order": "none"}, "notes_on_the_results": {"notes": ["The remaining notes are on the crystal's structure and ground state.", "Its volume ends 5% smaller than in the measured structure from which it began. The calculation leaves out thermal and zero-point expansion."]}, "run_times": {"this_property": ["r²SCAN+rVV10 single point with band energies, 5 runs (44 atoms, 16 k-points): from 9 s (bands at 26 k-points) to 48 s (bands at 320 k-points) on 16 vCPUs (AMD EPYC), summing to 2.4 min.", "BoltzTraP2, band interpolation and Boltzmann transport (44 atoms, 10 bands, 239 irreducible k-points): 4 s on 4 vCPUs (AMD EPYC).", "Together these used 38 vCPU-minutes."]}}